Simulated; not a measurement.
{"formula": "K2ZnGe2O6", "space_group": "C222_1", "property": "refractive index and optical absorption", "method": {"name": "r²SCAN by independent particles, moved to HSE06's gap, without excitons, local fields, phonons or spin–orbit coupling", "program": "dft", "known_error": "In our tests on 54 crystals with direct gaps over 1.2 eV, it missed the refractive index measured below the gap by 3% on average, while Abbe numbers were about a quarter too high, and absorption near the edge was often only half the measured."}, "notes": ["The remaining notes are on the crystal's structure and ground state.", "The gap in r²SCAN is typically 20 to 30% too narrow, by our tests."], "structure": {"cell": {"a": 6.376, "b": 9.806, "c": 10.825}, "sites": [["K", "8c", 0.111, 0.1739, 0.0764], ["Zn", "4b", 0, 0.7989, 0.25], ["Ge", "8c", 0.1596, 0.4907, 0.8606], ["O", "4a", 0.5057, 0, 0], ["O", "4b", 0, 0.426, 0.25], ["O", "8c", 0.1199, 0.0918, 0.6178], ["O", "8c", 0.2121, 0.3232, 0.8224]], "relaxed_in": "r²SCAN", "starting_structure": "a calculated one from the Materials Project"}, "values": {"refractive_index_at_long_wavelengths": 1.66, "electronic_permittivity": 2.74, "refractive_index_at_589_nm": 1.68, "refractive_index_at_589_nm_by_polarisation": {"along a": 1.67, "along b": 1.69, "along c": 1.67}, "birefringence_at_long_wavelengths": 0.022, "birefringence_at_589_nm": 0.022, "abbe_number": 45, "onset_of_direct_absorption_at_1_per_μm_eV": 4.9, "onset_above_band_gap_eV": 0.09, "onset_of_direct_absorption_at_10_per_μm_eV": 5.87, "direct_absorption_at_589_nm_per_μm": 0, "efficiency_of_an_ideal_solar_cell_0.5_μm_thick_by_direct_absorption_percent": 0.0}, "ground_state": {"method": "r²SCAN", "program": "dft", "energy_above_hull_meV_per_atom": 0, "magnetic_order": "none"}, "notes_on_the_results": {"notes": ["Every transition is moved up by 1.20 eV, which makes the least direct gap 4.80 eV, as in HSE06. That is also its band gap.", "The transition across r²SCAN's least direct gap, at Γ, is allowed: its Kane energy 2|p|²/m is 1.10 eV, as a mean over polarisations (0.00 along a, 0.00 along b and 3.3 along c).", "Some polarisation reaches 1 per μm at 4.82 eV, and at 5.02 eV all of them do, a spread of 0.21 eV. By axis, it is first reached at 5.02 eV along a, 4.96 eV along b and 4.82 eV along c.", "Up to 12 eV, the mean ε₂, smoothed, has peaks of 1.4 at 7.1 eV, 1.5 at 8.3 eV and 2.4 at 10.0 eV.", "The onsets share the error of HSE06's gap. In our tests on crystals other than halides to which it gave 4 to 6 eV, HSE06 missed 14 measured band gaps by 0.4 eV on average, nearly always too narrow, and 28 edges of absorption by as much, either way."]}, "run_times": {"this_property": ["HSE06 single point with band energies (22 atoms, 18 k-points, bands at 4 k-points): 40 s on 16 vCPUs (AMD EPYC).", "r²SCAN single point with independent-particle optics, 2 runs (22 atoms, 48 k-points): 34 s (1 k-point for the optics, 40 empty bands) and 9.8 min (71 empty bands) on 4 vCPUs (AMD EPYC).", "Together these used 52 vCPU-minutes."]}}